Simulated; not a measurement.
{"step": "CH3CH2CH3* → CH3CH2CH2* + H*", "face": "Rh(100)", "about": "Part of a network of reactions for the thermal atomic layer deposition of Rh on itself. The slab was cut from the crystal at rev-vdW-DF2's lattice (a = 3.811 Å), and is 7.6 Å thick, with its lowest 60% of atoms held. In rev-vdW-DF2 its surface energy is 14% above that of the lowest face that was tried, (111). In rev-vdW-DF2's tests of this slab with Cl, CO and an adatom, a finer k-mesh than the energies' moved an energy of adsorption by up to 0.01 eV (0.6%), a wider cell (where the site was the same) by 0.007 eV (0.4%), and more held layers by 0.02 eV (1.1%), where the percentages are of those energies' mean size.", "method": "Plane-wave PAW DFT in our DFT code. rev-vdW-DF2 made the structures and vibrations, from starts that learned potentials proposed, and r²SCAN+rVV10, optB88-vdW and RPBE are single points on those structures. optB88-vdW is close kin to rev-vdW-DF2, so their agreement shows little, and RPBE has no dispersion, so it binds large fragments too weakly. A star marks what is adsorbed. Each fragment is alone in its cell on a clean face, where a film that grows is crowded and rough. Energies are electronic, with no zero-point energy unless they say so. The slab is Rh80, with its lowest 48 atoms held, in a cell of 1.16 nm² by 25 Å, with a dipole correction. Its k-mesh is 2×2 shifted for structures and 3×3 for energies, which are extrapolated from a Gaussian smearing of 0.2 eV. Each energy had a search for lower electronic states. rev-vdW-DF2's also tested for a magnet, and the other methods have spin only where it found one. Wavenumbers are with the slab held still, so by the reduced mass the stretch of a bond to one of its atoms is too low, by up to about half where that atom is much the lighter. Reactants and products are each at their lowest found, and apart, from runs that aren't among those timed here. Free molecules and solids were relaxed in rev-vdW-DF2 too, in cells and meshes of their own, and each method has one cutoff for them and the slab. Atoms count as bonded within 1.22 times the sum of their covalent radii plus 0.1 Å, and hollows of different stacking aren't told apart.", "search": "The learned potential PET-MAD began 18 scans and 40 guesses with the bonds half made, and refined the lowest, which it also tried at 24 other places. Another learned potential climbed from 32 copies of the lowest tops. DFT tried 3 of the lowest paths, and a lower one may exist. Moves between sites and conformers are taken to be faster than the step. One calculator jumped between all these structures, which is the likely cause of any warning on its trajectory's energy.", "known_errors": ["Against 15 barriers of small molecules on Ru, Rh, Ir and NiAl, derived from measurements (three are those of functionals that match molecular beams, one of them RPBE), the mean absolute error was 0.41 eV (46% of the mean size) in rev-vdW-DF2, 0.50 (55%) in r²SCAN+rVV10, 0.35 (39%) in optB88-vdW and 0.16 (18%) in RPBE. On average rev-vdW-DF2 put the 7 from the gas 0.56 eV (77%) too low, the 5 splittings on the surface 0.29 eV (31%) too low and the 3 recombinations 0.28 eV (22%) too high. In rev-vdW-DF2, 29 differences between them of over 0.2 eV (0.87 on average) were 58% off, and 86% had the right sign. So rev-vdW-DF2 missed our pass mark (0.2 eV and 25%, with differences under 50% off and 85% right in sign). RPBE met it. Trends between faces are barely tested. No measured case had a halogen, a precursor or a large ligand, or was on Mo or a silicide.", "A random 162 steps were searched again on PET-MAD alone, about three times as hard and from another seed. In rev-vdW-DF2 its top was over 0.1 eV lower (about 14% of a typical barrier) in 24, and that much higher in 11. Only 10 of the lower ones were converged saddles that lead to the products, and those were at most 0.5 eV lower.", "As a test of the program alone, VASP made r²SCAN+rVV10 single points on the same structures for 1099 steps of smaller fragments without spin. Its barriers differed from our DFT code's by a mean 0.004 eV (0.6% of their mean size), and by at most 0.03."], "outcome": "The top is a saddle that was converged on DFT's forces, with a negative curvature along its mode. DFT relaxations from its two sides gave the structures before and after it. Those could stop at 0.05 eV/Å, so either may be a shelf and no true minimum.", "top_above_the_reactants_eV": {"rev-vdW-DF2": 0.45, "r²SCAN+rVV10": 0.42, "optB88-vdW": 0.55, "RPBE": 0.71, "range": "0.29 eV, 54% of their mean size (0.13 eV without RPBE)"}, "top_above_the_free_molecule_eV": {"rev-vdW-DF2": 0.02, "r²SCAN+rVV10": -0.17, "optB88-vdW": 0.04, "RPBE": 0.99, "range": "1.16 eV, 380% of their mean size (0.21 eV without RPBE)", "signs": "differ"}, "reaction_energy_eV": {"rev-vdW-DF2": -0.05, "r²SCAN+rVV10": -0.18, "optB88-vdW": 0.07, "RPBE": 0.25, "range": "0.43 eV, 313% of their mean size (0.25 eV without RPBE)", "signs": "differ"}, "rates": {"about": "By transition-state theory, at kT/h over the highest in free energy of the top and the two sides, with no tunnelling, diffusion or count of equivalent paths. Where two fragments meet, a constant is per site, and is to be multiplied by both coverages. The adsorbate's atoms vibrate harmonically on a rigid slab, with imaginary modes and those under 50 cm⁻¹ raised to that, which understates the entropy of what is loosely bound.", "°C": [200, 300, 400], "forward": {"rev-vdW-DF2_zero_point_change_to_the_top_eV": -0.15, "rev-vdW-DF2_prefactor_over_the_top_at_300_°C_per_s": "7.8e+11", "log10_rate_constant_per_s": {"rev-vdW-DF2": [8.6, 9.2, 9.6], "r²SCAN+rVV10": [9.0, 9.5, 9.9], "optB88-vdW": [7.5, 8.3, 8.9], "RPBE": [5.9, 6.9, 7.7], "range": [3.1, 2.6, 2.2], "range_without_RPBE": [1.5, 1.2, 1.0]}}, "backward": {"rev-vdW-DF2_zero_point_change_to_the_top_eV": 0.02, "rev-vdW-DF2_prefactor_over_the_top_at_300_°C_per_s": "6.8e+12", "log10_rate_constant_per_s": {"rev-vdW-DF2": [7.2, 8.2, 8.9], "r²SCAN+rVV10": [6.2, 7.4, 8.3], "optB88-vdW": [7.4, 8.4, 9.1], "RPBE": [7.8, 8.7, 9.3], "range": [1.6, 1.3, 1.0], "range_without_RPBE": [1.2, 1.0, 0.8]}}, "from_the_gas": {"about": "Of an ideal gas that is trapped at every collision, and then either leaves or takes this step, on 15 sites a nm².", "collisions_per_site_and_s_at_10_Pa": [12000.0, 11000.0, 10000.0], "log10_chance_per_collision": {"rev-vdW-DF2": [-2.1, -2.2, -2.2], "r²SCAN+rVV10": [-0.3, -0.6, -0.9], "optB88-vdW": [-2.3, -2.4, -2.4], "RPBE": [-12.4, -10.7, -9.5], "range": [12.1, 10.1, 8.6], "range_without_RPBE": [2.0, 1.8, 1.5]}}}, "in_rev-vdW-DF2": {"apart": {"CH3CH2CH3*": "no bond to the slab", "CH3CH2CH2*": "C to 2 Rh; H to 1 Rh", "H*": "H to 2 Rh"}, "along_the_path": {"before": {"eV_against_the_top_on_the_structures_mesh": -0.46, "parting_C8–H11_Å": 1.12, "bonded": "no bond to the slab"}, "top": {"eV_against_the_top_on_the_structures_mesh": 0.0, "parting_C8–H11_Å": 1.56, "bonded": "C to 1 Rh; H to 2 Rh"}, "after": {"eV_against_the_top_on_the_structures_mesh": -0.45, "parting_C8–H11_Å": 2.66, "bonded": "C to 2 Rh; H to 1 Rh; H to 2 Rh"}}, "at_the_top": {"bonds_to_the_slab_Å": {"C8–Rh(s)": [2.23], "H11–Rh(s)": [1.69, 1.96]}, "own_bonds_Å": {"C1–C5": 1.52, "C5–C8": 1.52}, "bader_charge_e": -0.01, "bader_charges_e": {"C1": 0.02, "C5": 0.05, "C8": -0.13}, "work_function_eV": {"clean": 5.37, "with_it": 4.79}, "d_band_centre_of_the_bonded_atoms_when_clean_eV": -1.69, "largest_move_of_a_slab_atom_Å": 0.12, "wavenumbers_cm-1": "777i 50 60 96 150 156 246 365 373 511 704 758 867 942 993 1054 1112 1153 1219 1295 1350 1379 1380 1414 1432 1571 2705 2815 2896 2906 2965 2989 3014", "structure_Å": "C1 0.00 0.00 3.27; H2 0.62 0.02 2.34; H3 0.41 0.76 3.95; H4 0.12 -0.99 3.73; C5 -1.46 0.28 2.94; H6 -1.86 -0.52 2.27; H7 -2.07 0.20 3.86; C8 -1.73 1.65 2.34; H9 -1.22 2.46 2.88; H10 -2.81 1.89 2.30; H11 -0.60 1.77 1.27; Rh(s) -1.84 1.79 0.12; Rh(s) 0.89 1.79 0.01"}}, "notes": ["In RPBE the reactant lies above the free molecule at this structure, so that method's rates here mean little.", "No barrier was sought between the gas and its adsorbed state."], "run_times": ["a search for a fragment's poses with the learned potential PET-MAD (91 atoms): 551 s on 16 vCPUs (Intel Xeon).", "a search for a step's saddles with the learned potential PET-MAD (91 atoms): 874 s on 16 vCPUs (Intel Xeon).", "rev-vdW-DF2 search for a saddle and its ends in our DFT code, with the learned potential PET-MAD choosing the steps (91 atoms): 3,175 s on 16 vCPUs (Intel Xeon).", "rev-vdW-DF2 relaxation of a slab in our DFT code (80 atoms): 67 s on 16 vCPUs (Intel Xeon).", "rev-vdW-DF2 single point on a slab in our DFT code, with a search for lower electronic states, 3 runs (80 to 91 atoms): 36 to 629 s each on 16 vCPUs (AMD EPYC, Intel Xeon).", "r²SCAN+rVV10 single point on a slab in our DFT code, with a search for lower electronic states, 2 runs (80 to 91 atoms): 157 to 400 s each on 16 vCPUs (AMD EPYC, Intel Xeon).", "optB88-vdW single point on a slab in our DFT code, with a search for lower electronic states, 2 runs (80 to 91 atoms): 124 to 129 s each on 16 vCPUs (Intel Xeon).", "RPBE single point on a slab in our DFT code, with a search for lower electronic states, 2 runs (80 to 91 atoms): 64 to 153 s each on 16 vCPUs (Intel Xeon).", "searches for saddles and their ends with a learned potential, and not DFT (91 atoms): 19 s on one shared H100.", "rev-vdW-DF2 force constants of an adsorbate by finite differences in our DFT code, 2 runs (91 atoms): 658 to 1,378 s each on 16 vCPUs (AMD EPYC, Intel Xeon)."]}